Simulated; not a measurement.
{"formula": "Mg4Te3S", "space_group": "Pmn2_1", "property": "relaxed structure and formation energy", "method": {"name": "r²SCAN+rVV10", "program": "dft", "known_error": "On compounds with a large volume per atom in our tests, it missed measured formation enthalpies by 0.06 eV per atom and volumes by 1.7% on average. Its competing phases and elements may have used any of our builds. Put on one zero, their energies agreed within 0.13 meV per atom in nine of ten, but about one magnetic run in fifty ended in another state."}, "notes": ["A learned potential took the relaxation's first steps, and DFT finished it. No distortion of lower symmetry was looked for, except any that an order of spins or orbitals brings, so the crystal may be unstable against one.", "The values with spin–orbit coupling rest on a further run, with no atom moved. All the others leave it out.", "The hull is built from a list of measured and predicted phases of these elements, in the same method. Most of those were relaxed by a learned potential and then loosely by DFT, which in a few left the potential's cell as it was.", "A label such as Mg1 counts that element's sites, in the structure's order.", "The formation energy is relative to hcp Mg, trigonal Te and orthorhombic S₈.", "The gap in r²SCAN+rVV10 is typically 20 to 30% too narrow, by our tests.", "With spin–orbit coupling a gap in r²SCAN+rVV10 is usually too narrow, so it needn't be nearer the real one than the gap without."], "structure": {"cell": {"a": 8.837, "b": 7.648, "c": 7.172}, "sites": [["Mg", "2a", 0, 0.1335, 0], ["Mg", "2a", 0, 0.8259, 0.4546], ["Mg", "4b", 0.2308, 0.6783, 0.0009], ["Te", "2a", 0, 0.1581, 0.6114], ["Te", "4b", 0.2481, 0.3301, 0.1127], ["S", "2a", 0, 0.8285, 0.1112]], "relaxed_in": "r²SCAN+rVV10", "before_relaxation": {"source": "a calculated one from the Alexandria database", "space_group": "Pmn2_1", "cell": {"a": 8.906, "b": 7.746, "c": 7.237}, "sites": [["Mg", "2a", 0, 0.1324, 0], ["Mg", "2a", 0, 0.8268, 0.4548], ["Mg", "4b", 0.2309, 0.6777, 0.0011], ["Te", "2a", 0, 0.1577, 0.6115], ["Te", "4b", 0.248, 0.3303, 0.1126], ["S", "2a", 0, 0.8285, 0.1113]]}}, "values": {"formation_energy_eV_per_atom": -1.168, "energy_above_hull_meV_per_atom": 28, "cohesive_energy_eV_per_atom": 3.4, "band_gap_eV": 3.07, "gap_is_direct": false, "least_direct_gap_eV": 3.08, "density_g_per_cm3": 3.51, "volume_Å3_per_atom": 30.29, "magnetic_order": "none", "formation_energy_with_spin_orbit_eV_per_atom": -1.161, "band_gap_with_spin_orbit_eV": 2.89, "least_direct_gap_with_spin_orbit_eV": 2.89, "dimensions_of_bonding": 3, "is_polar": true, "nearest_neighbours_Å": {"Mg–S": 2.46, "Mg–Te": 2.77}, "neighbours": {"Mg1": "1 S at 2.47 Å and 3 Te (2 at 2.78 and 1 at 2.79 Å) [MgSTe₃ tetrahedron, angles 104 to 115°]", "Mg2": "1 S at 2.46 Å and 3 Te (2 at 2.77 and 1 at 2.78 Å) [MgSTe₃ tetrahedron, angles 103 to 114°]", "Mg3": "1 S at 2.47 Å and 3 Te (1 at 2.78, 1 at 2.79 and 1 at 2.80 Å) [MgSTe₃ tetrahedron, angles 104 to 114°]", "Te1": "4 Mg (1 at 2.78, 1 at 2.79 and 2 at 2.80 Å)", "Te2": "4 Mg (1 at 2.77, 2 at 2.78 and 1 at 2.79 Å)", "S": "4 Mg (1 at 2.46 and 3 at 2.47 Å)"}, "lowest_mixture_of_other_formulas": [{"formula": "MgTe", "space_group": "P6_3mc", "share_of_atoms": 0.75, "formation_energy_eV_per_atom": -1.029, "structure_is_from": "the Materials Project"}, {"formula": "MgS", "space_group": "Fm-3m", "share_of_atoms": 0.25, "formation_energy_eV_per_atom": -1.699, "structure_is_from": "the Materials Project"}], "energy_above_that_mixture_meV_per_atom": 28}, "notes_on_the_results": {"notes": ["Through its 3 Te and 1 S, each Mg shares corners with 12 Mg (Mg–S/Te–Mg 106 to 116°).", "Learned potentials relaxed some other structures of this formula and put them higher, and DFT didn't calculate them, so one may still be lower. The nearest is in space group Pmm2, and is estimated to lie about 15 meV per atom higher.", "The relaxed crystal is itself among the listed phases, one from Alexandria.", "No moments survive from a start with parallel spins.", "The band gap is indirect, from a point near k = (0, 0.25, 0) to Γ. At their nearest, the two edges' k-points lie 0.21 Å⁻¹ apart. The least direct gap lies at Γ. Here k is in the reciprocal axes of the conventional cell."]}, "run_times": {"relaxation_and_ground_state": ["The learned potential PET-MAD, first guess at the structure, which DFT may not use (16 atoms): 10 s on 4 vCPUs (Intel Xeon).", "r²SCAN+rVV10 single point, 2 runs (16 atoms): 10 s (3×3×3 k-mesh) and 25 s (24 k-points, spin-polarised) on 4 vCPUs (AMD EPYC).", "r²SCAN+rVV10 single point (16 atoms, 96 k-points): 10 s on 16 vCPUs (AMD EPYC).", "r²SCAN+rVV10 relaxation (16 atoms, 24 k-points, 4 steps): 9 s on 16 vCPUs (AMD EPYC).", "r²SCAN+rVV10 single point with band energies (16 atoms, 24 k-points, bands at 57 k-points): 15 s on 16 vCPUs (AMD EPYC).", "r²SCAN+rVV10 single point with band energies (16 atoms, 24 k-points, bands at 11 k-points): 46 s on 4 vCPUs (Intel Xeon).", "r²SCAN+rVV10+SOC single point with band energies, 2 runs (16 atoms, 3×3×3 k-mesh): 19 s (with a search for the band edges over many further k-points) and 28 s (bands at 11 k-points) on 16 vCPUs (AMD EPYC).", "Together these used 28 vCPU-minutes."]}}